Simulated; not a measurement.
{"formula": "FrHS3", "space_group": "P2_1", "property": "electric field gradients and quadrupole couplings", "method": {"name": "r²SCAN+rVV10", "program": "dft", "known_error": "In our tests on 74 crystals, 83 quadrupole couplings of various elements lay typically 10% from the measured ones, and within 25% four times in five, though small ones can be far off."}, "notes": ["The gradients are for atoms at rest. Vzz is the tensor's principal value of largest size. A coupling is the size of eQVzz/h, for the isotope's tabulated quadrupole moment Q (Stone, IAEA, INDC(NDS)-0833, 2021). A site's number counts its element's sites in the structure's order.", "We haven't compared a gradient at Fr with measurement, so the known error doesn't cover it.", "Our tests had no ²H.", "The values leave out spin–orbit coupling.", "The remaining notes are on the crystal's structure and ground state.", "Nearly all the compounds of Fr from which the hull is built are copies of like elements' compounds, so a missing competing phase is likelier than usual.", "The gap in r²SCAN+rVV10 is typically 20 to 30% too narrow, by our tests."], "caution": "Some of these results are doubtful; see the notes after them.", "values": {"sites": {"Fr": {"Vzz_1e21_V_per_m2": -9.04, "asymmetry": 0.83}, "H": {"Vzz_1e21_V_per_m2": 1.25, "asymmetry": 0.13, "isotope": "2H", "quadrupole_coupling_size_MHz": 0.086, "highest_NQR_line_MHz": 0.068}, "S1": {"Vzz_1e21_V_per_m2": -30.1, "asymmetry": 0.54, "Vzz_axis": "at 90° to its shortest bond (to S)", "isotope": "33S", "quadrupole_coupling_size_MHz": 50.5, "highest_NQR_line_MHz": 26.4}, "S2": {"Vzz_1e21_V_per_m2": -20.9, "asymmetry": 0.94, "Vzz_axis": "at 89° to the line to its nearest atom, an H", "isotope": "33S", "quadrupole_coupling_size_MHz": 35.1, "highest_NQR_line_MHz": 20.0}, "S3": {"Vzz_1e21_V_per_m2": 26.7, "asymmetry": 0.06, "Vzz_axis": "towards a neighbouring S", "isotope": "33S", "quadrupole_coupling_size_MHz": 44.8, "highest_NQR_line_MHz": 22.4}}}, "structure": {"cell": {"a": 4.805, "b": 8.373, "c": 7.733, "beta": 116.18}, "sites": [["Fr", "2a", 0.1489, 0, 0.2046], ["H", "2a", 0.3701, 0.4822, 0.2365], ["S", "2a", 0.0073, 0.8782, 0.623], ["S", "2a", 0.2097, 0.5708, 0.3183], ["S", "2a", 0.3982, 0.8153, 0.8648]], "relaxed_in": "r²SCAN+rVV10", "starting_structure": "a guess, made by putting other elements into another crystal's structure, with its cell estimated from like compounds, by learned potentials and a fit to DFT's volumes"}, "ground_state": {"method": "r²SCAN+rVV10", "program": "dft", "energy_above_hull_meV_per_atom": 34, "magnetic_order": "none"}, "notes_on_the_results": {"notes": ["By Löwdin's projections, S1's p orbital along the axis of Vzz holds 1.93 electrons, and the two across it 1.14 each on average; S2's p orbital along the axis of Vzz holds 1.89 electrons, and the two across it 1.25 each on average; S3's p orbital along the axis of Vzz holds 1.04 electrons, and the two across it 1.81 each on average. These counts move charge from anions to cations, so they compare only between sites with like neighbours, and to about 0.03 electron. In our tests such counts followed large changes of a gradient, but not always those of about 10%.", "Where the asymmetry is near 1, Vzz's sign and axis say little.", "The remaining notes are on the crystal's structure and ground state.", "The crystal's relaxation moved far from the starting structure."]}, "run_times": {"this_property": ["r²SCAN+rVV10 single point with electric field gradients (10 atoms, 144 k-points): 27 s on 16 vCPUs (Intel Xeon).", "r²SCAN+rVV10 single point (10 atoms, 144 k-points): 9 s on 16 vCPUs (AMD EPYC).", "Together these used 9.6 vCPU-minutes."]}}